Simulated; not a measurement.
{"formula": "Zn2TeSe", "space_group": "P3m1", "property": "point defect", "of": {"defect": "V on Zn's site", "site": ["Zn", "1b", "1/3", "2/3", 0.4679]}, "method": {"name": "r²SCAN+rVV10 supercell at one k-point, searched from several starting structures in PBEsol, corrected for its size, and set against HSE06's band edges", "program": "VASP 6.6.1, with our DFT code for the band edges and the permittivity, and pydefect 0.10.1 for the correction", "known_error": "Twenty-nine levels of Ti to Cu, nearly all in tetrahedral semiconductors, were 0.2 eV from measured ones on average, but both in gaps of over 3.5 eV were 0.8 too high; formation energies were 0.5 eV off for Schottky and Frenkel pairs, nearly all in halides, and a like calculation of neutral oxygen vacancies was 0.8 eV off."}, "notes": ["Charges from +3 to −1 were calculated, in a supercell of 48 atoms whose images lie 10.7 Å apart. There, at one mean-value k-point, away from Γ, VASP relaxed 29 defect structures with PBEsol, and then, with r²SCAN+rVV10, the best at each charge that the defect held. A relaxation stops, often at its first step in the second functional, once it is predicted to gain under 4 meV more in the first or 8 meV in the second, and that gain is counted. One that runs out of steps may have up to 50 meV left. The size correction (after Kumagai and Oba) uses a static permittivity of 9.7 to 10.1 by axis. Of two sites it is on the one that is lowest at a charge of +3, by 0.37 eV in PBEsol. Its other charges were started only there, and on another site its levels may differ.", "Where V has a partly filled d or f shell, its levels are less sure, since r²SCAN misplaces such a shell.", "The remaining notes are on the crystal's structure and ground state.", "Without spin–orbit coupling, a narrow gap in r²SCAN+rVV10 of a compound of Sb, Te, Hg or Tl can be too wide as well as too narrow.", "With spin–orbit coupling a gap in r²SCAN+rVV10 is usually too narrow, so it needn't be nearer the real one than the gap without."], "caution": "Some of these results are doubtful; see the notes after them.", "values": {"host_band_gap_eV": 1.5, "stable_charges": [1, 0], "transition_levels": [{"charges": "+1/0", "above_valence_band_eV": 0.68, "below_conduction_band_eV": 0.82}], "formation_energy_with_fermi_level_at_valence_band_top_eV": {"+2": 1.28, "+1": 0.66, "0": 1.34, "-1": 3.52}, "formation_energy_with_fermi_level_in_mid_gap_eV": 1.34, "growth_for_these_energies": {"favours_the_defect": "most", "chemical_potentials_from_elements_at_0_K_eV": {"V": -0.47, "Zn": 0.0}, "in_equilibrium_with": ["the phases into which the crystal would decompose, in its place", "solid ZnSe from the Materials Project", "solid VSe from the Materials Project"]}, "unpaired_electrons": {"+1": 2, "0": 3}, "capture_of_a_carrier": {"charge_before": 1, "captures": "electron", "zero_phonon_line_eV": 0.82, "relaxation_energy_eV": 0.27, "mean_phonon_energy_meV": 17, "huang_rhys_factor": 15.8, "classical_barrier_to_nonradiative_capture_eV": 0.28, "emission_peak_if_radiative_eV": 0.55, "emission_width_at_300_K_eV": 0.28}}, "structure": {"cell": {"a": 4.139, "c": 6.809}, "sites": [["Zn", "1a", 0, 0, 0], ["Zn", "1b", "1/3", "2/3", 0.4679], ["Te", "1a", 0, 0, 0.613], ["Se", "1b", "1/3", "2/3", 0.1092]], "relaxed_in": "r²SCAN+rVV10", "starting_structure": "a calculated one from the Alexandria database"}, "ground_state": {"method": "r²SCAN+rVV10", "program": "our DFT code", "energy_above_hull_meV_per_atom": 36, "magnetic_order": "none"}, "notes_on_the_results": {"notes": ["Aligned by the mean electrostatic potential, HSE06's valence-band top lies 0.26 eV below r²SCAN+rVV10's, and its conduction-band bottom 0.26 eV above r²SCAN+rVV10's, whose gap is 0.99 eV with the supercell's settings. These values leave out spin–orbit coupling, which narrows the ground state's gap by 0.26 eV. Unless it is said below, a deep level stays put while those edges move, so its depth changes by that edge's shift.", "At a charge of +1, with two unpaired electrons and 89% of the atoms' spin on one V, it has 1 Se at 2.46 Å and 3 Te at 2.63 Å, where Zn had 1 Se at 2.44 Å and 3 Te at 2.59 Å. At a charge of 0, with three unpaired electrons and 92% of the atoms' spin on one V, it has 1 Se at 2.48 Å and 3 Te at 2.67 Å, where Zn had 1 Se at 2.44 Å and 3 Te at 2.59 Å, and lies 0.3 Å off the site.", "These energies put the crystal 36 meV per atom above its competing phases of other formulas, so it is taken as level with them, which narrows the chemical potentials' range or fixes them.", "At a charge of +1 the defect can capture an electron from the conduction-band bottom, which frees 0.82 eV. The atoms then move, by 3.8 amu^½ Å in mass-weighted distance, and give 0.27 eV to phonons, so the emission peaks at 0.55 eV. Of that relaxation, 0.07 eV is the correction for the cell's size, mostly for the ions' polarisation beyond it. The motion and its forces are only those within the cell. By the forces that set off that motion, the phonons' mean energy is 17 meV, and so the Huang–Rhys factor is 16. That makes the band 0.16 eV wide at half its height in the cold, and 0.28 eV at 300 K. The two states' parabolas cross 0.28 eV up, which is the classical barrier to capture without light. Any error in HSE06's gap passes into these energies. Stiff modes rule the phonons' mean energy, so the Huang–Rhys factor is a lower bound. This isn't the light of a transition within V's own d or f shells, which wasn't calculated. In our tests in GaN, this method's emission peaks were 0.15 to 0.9 eV too low.", "With the Fermi level at the valence-band top, the formation energy is 2.15 eV at a charge of +3. By these runs that charge is never stable, and in a larger cell the defect may not keep it.", "At a charge of +2, where it isn't stable, the last carriers may be the band's own, which only so small a cell holds near the defect. Only the nearest neighbours are listed, so longer bonds may be left out.", "The remaining notes are on the crystal's structure and ground state.", "Another structure of this formula, one from Alexandria in space group I-42d, lies 22 meV per atom below the crystal."]}, "run_times": {"this_property": ["Our DFT code, r²SCAN single point, 2 runs (4 atoms): 5 s (144 k-points) and 7 s (450 k-points) on 4 vCPUs (AMD EPYC).", "Our DFT code, r²SCAN single point with band energies, 2 runs (4 atoms, 144 k-points): 5 s (bands at 4 k-points) and 9 s (bands at 82 k-points) on 4 vCPUs (AMD EPYC).", "Our DFT code, HSE06 single point (4 atoms, 196 k-points): 19 s on 16 vCPUs (AMD EPYC).", "Our DFT code, r²SCAN single point with band energies (4 atoms, 240 k-points, bands at 4 k-points): 5 s on 4 vCPUs (AMD EPYC).", "Our DFT code, r²SCAN DFPT Γ-point phonons, permittivity and Born charges with their ground state (4 atoms, 288 k-points, 972-point k-mesh for the density and further k-points of its own for the field's response): 25 s on 16 vCPUs (AMD EPYC).", "pydefect, finite-size charge corrections, 29 runs: 2 to 3 s each on 4 vCPUs, summing to 59 s.", "Its runs, timed or not, include those on the perfect crystal, and any on an element, but not those behind its hull of competing phases."]}}